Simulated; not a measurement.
{"material": "amorphous Al₅₀Y₂₈Sc₁₃La₉ oxide", "family": "amorphous high-κ oxides", "design": {"base": "Al", "second": "La", "second_percent": 9, "third": "Y", "third_percent": 28, "fourth": "Sc", "fourth_percent": 13, "nitrogen": 0}, "nominal_atomic_percent": {"Al": 20.0, "La": 3.6, "O": 60.0, "Sc": 5.2, "Y": 11.2}, "method": "One cell of this glass, which learned potentials quenched from the melt and DFT then relaxed. One cell's values scatter about the glass's. Springs kept the hot anions from pairing. So fast a quench leaves more disorder than a real glass has, and the composition may really crystallise or unmix. VASP then calculated the cells in r²SCAN+rVV10 at one k-point, without spin. A learned potential proposes how the ions follow a strain or a field, and directions in which it slides are pinned. That can leave one cell's modulus a fifth too high. The moduli are Voigt's averages, an upper bound. Neighbours are counted within 1.32 times the cation's usual distance to its three nearest anions, and their means are over the cations. The mean bond length averages each kind of bond's median. The formation energy is from the elements' crystals and molecules, with no correction. The electrons' responses are plain r²SCAN's. The spectrum is of independent electrons on a finer mesh, with the empty bands raised by HSE06's shift. Tauc's line is fitted where α is 30,000 to 200,000 per cm, and no gap is given where it ends well below the cells' lowest transitions. The index is at 633 nm, from ε∞ in a finite field, with that spectrum's dispersion.", "check_against_measurements": {"summary": "Against measurements on dense films and bulk glasses of oxides and oxynitrides, this method's mean error, and its root-mean-square error in a change, were: density 1% low and 5% (45 cases); Young's modulus 18% low and 21% (29 cases); index 1% high and 3% (34 cases); dielectric constant κ 3% low and 37% (76 cases); Tauc gap 13% low and 23% (31 cases, and 1 with no value). Over amorphous materials of all sorts, they were 1% high and 2% for 50 bond lengths, and 1% high and 13% for 53 coordination numbers. No formation energy or thermal conductivity was compared.", "properties": {"density": {"bar": "met", "least_change_taken_as_resolved": "12%"}, "Young's modulus": {"bar": "missed, with an error in a change of 21% (23% among films), against a bar of 11% and 64% for predicting no change", "least_change_taken_as_resolved": "26%"}, "refractive index": {"bar": "missed, with an error in a change of 4.1% among films, against a bar of 3.5% and 19% for predicting no change", "least_change_taken_as_resolved": "7%"}, "dielectric constant κ": {"bar": "missed, with an error in a change of 37% (45% among films), against a bar of 15% and 90% for predicting no change", "least_change_taken_as_resolved": "57%"}, "Tauc gap": {"bar": "missed, with an error in a change of 23%, against a bar of 9% and 39% for predicting no change", "least_change_taken_as_resolved": "26%"}, "mean bond length": {"bar": "missed, with an error in a change of 2.7% among films, against a bar of 2% and 22% for predicting no change", "least_change_taken_as_resolved": "4%"}, "mean coordination number": {"bar": "missed, with an error in a change of 13% (15% among films), against a bar of 10% and 69% for predicting no change", "least_change_taken_as_resolved": "17%"}}}, "atoms_in_the_cell": {"Al": 20, "La": 4, "O": 60, "Sc": 5, "Y": 11}, "density_g_per_cm3": 4.214, "youngs_modulus_gpa": 117.917, "mean_coordination": 5.3, "mean_bond_length_angstrom": 2.1, "formation_energy_ev_per_atom": -3.531, "bulk_modulus_gpa": 98.744, "shear_modulus_gpa": 45.319, "failures": [], "structure_from_the_learned_potential": {"cubic_cell_side_angstrom": 10.902, "positions_angstrom": {"Al": [[8.621, 6.929, 5.253], [0.12, 3.802, 2.44], [5.646, 6.125, 5.345], [7.824, 0.748, 5.161], [2.039, 0.434, 9.587], [9.761, 9.445, 3.976], [9.328, 3.735, 10.787], [9.272, 8.831, 1.202], [8.744, 9.445, 9.252], [1.998, 9.522, 4.261], [0.531, 7.994, 6.171], [1.275, 1.175, 3.211], [2.338, 5.604, 6.695], [4.349, 4.077, 8.958], [0.646, 8.656, 9.075], [4.642, 1.364, 9.207], [1.858, 3.555, 4.762], [6.2, 10.561, 7.762], [7.258, 4.887, 8.685], [3.283, 6.589, 9.629]], "La": [[6.536, 0.302, 0.844], [5.291, 9.391, 3.864], [3.083, 2.321, 1.141], [3.691, 5.867, 2.731]], "O": [[2.106, 7.306, 6.364], [9.314, 10.703, 5.126], [6.849, 0.227, 3.803], [10.629, 4.598, 9.869], [6.952, 2.481, 1.548], [5.858, 4.109, 7.994], [0.27, 4.022, 4.154], [7.723, 4.126, 10.182], [2.93, 8.741, 3.022], [2.477, 2.408, 3.577], [6.435, 0.931, 9.315], [7.247, 0.836, 6.87], [1.676, 0.731, 7.944], [1.78, 0.212, 1.83], [4.686, 5.457, 10.163], [3.616, 0.391, 10.374], [4.284, 7.945, 8.992], [9.691, 4.486, 1.476], [10.007, 2.28, 7.425], [5.257, 7.059, 3.912], [9.341, 2.022, 10.436], [9.955, 10.01, 2.339], [5.726, 9.236, 6.54], [0.622, 4.978, 7.047], [7.064, 9.26, 8.785], [4.624, 6.738, 6.663], [3.599, 2.559, 8.218], [9.434, 10.757, 8.341], [7.282, 6.579, 9.093], [2.826, 4.955, 5.106], [1.28, 1.849, 10.319], [5.171, 9.14, 1.159], [7.919, 2.531, 5.024], [8.961, 10.091, 10.883], [1.207, 9.884, 10.22], [10.236, 7.363, 1.355], [0.427, 8.707, 4.577], [5.024, 1.883, 5.442], [3.299, 9.791, 5.442], [1.576, 4.553, 1.73], [1.235, 0.21, 4.641], [5.808, 4.443, 4.928], [2.954, 5.137, 8.365], [7.125, 6.791, 6.102], [4.469, 0.081, 7.894], [1.41, 7.079, 9.321], [7.703, 8.123, 1.238], [8.51, 4.616, 7.486], [4.773, 2.852, 10.33], [9.908, 7.21, 6.402], [0.73, 9.216, 7.41], [8.622, 8.107, 3.96], [8.79, 5.449, 4.364], [0.005, 2.051, 2.325], [4.579, 3.868, 2.118], [6.46, 5.791, 1.451], [4.704, 0.872, 2.181], [1.548, 2.563, 6.158], [2.884, 7.033, 0.531], [9.877, 8.103, 9.274]], "Sc": [[6.04, 4.005, 0.625], [6.288, 3.096, 6.262], [6.26, 7.625, 7.695], [3.723, 8.554, 7.007], [8.503, 1.552, 8.615]], "Y": [[8.399, 6.262, 2.345], [3.248, 1.088, 6.302], [10.009, 6.045, 8.296], [10.852, 0.359, 6.666], [3.049, 9.419, 0.955], [10.65, 0.61, 0.638], [5.76, 2.407, 3.4], [0.743, 6.093, 0.423], [6.031, 7.4, 0.041], [9.611, 3.851, 5.682], [1.161, 3.088, 8.3]]}}, "structure_relaxed_by_dft": {"cubic_cell_side_angstrom": 10.869, "positions_angstrom": {"Al": [[8.494, 6.933, 5.311], [0.092, 3.803, 2.452], [5.537, 5.964, 5.39], [7.738, 0.737, 5.117], [2.028, 0.481, 9.585], [9.653, 9.453, 3.983], [9.317, 3.722, 10.749], [9.25, 8.817, 1.194], [8.718, 9.374, 9.198], [1.969, 9.511, 4.186], [0.513, 8.031, 6.126], [1.256, 1.213, 3.238], [2.566, 5.689, 6.662], [4.481, 4.08, 8.842], [0.698, 8.658, 9.057], [4.691, 1.304, 9.123], [1.786, 3.62, 4.789], [6.156, 10.423, 7.718], [7.394, 4.951, 8.632], [3.306, 6.525, 9.62]], "La": [[6.577, 0.254, 0.973], [5.296, 9.32, 3.918], [3.095, 2.322, 1.158], [3.614, 5.883, 2.745]], "O": [[2.08, 7.355, 6.354], [9.28, 10.74, 5.131], [6.914, 0.144, 3.677], [10.63, 4.581, 9.837], [6.934, 2.484, 1.5], [5.984, 4.283, 7.904], [0.175, 4.006, 4.176], [7.729, 4.064, 10.091], [2.917, 8.655, 3.001], [2.419, 2.478, 3.584], [6.436, 0.859, 9.285], [7.132, 0.777, 6.824], [1.705, 0.864, 7.956], [1.772, 0.189, 1.898], [4.758, 5.453, 10.106], [3.616, 0.416, 10.316], [4.29, 7.89, 8.956], [9.652, 4.496, 1.466], [9.908, 2.298, 7.402], [5.245, 6.96, 3.964], [9.341, 2.002, 10.402], [9.865, 10.011, 2.343], [5.665, 9.081, 6.508], [0.777, 5.029, 7.01], [7.044, 9.171, 8.709], [4.421, 6.553, 6.668], [4.206, 2.511, 7.789], [9.379, 10.711, 8.292], [7.29, 6.61, 9.14], [2.799, 5.013, 5.012], [1.298, 1.9, 10.329], [5.166, 9.106, 1.193], [7.732, 2.513, 5.025], [8.945, 10.049, 10.821], [1.224, 9.885, 10.205], [10.225, 7.368, 1.391], [0.387, 8.732, 4.528], [4.993, 1.568, 5.228], [3.274, 9.736, 5.382], [1.544, 4.581, 1.765], [1.262, 0.244, 4.67], [5.618, 4.263, 5.01], [2.978, 5.006, 8.389], [7.001, 6.655, 6.159], [4.398, 10.783, 7.874], [1.469, 7.072, 9.275], [7.678, 8.13, 1.269], [8.679, 4.752, 7.484], [4.681, 2.851, 10.191], [9.834, 7.292, 6.386], [0.78, 9.247, 7.396], [8.489, 8.136, 4.031], [8.669, 5.471, 4.379], [10.85, 2.052, 2.328], [4.577, 3.903, 2.067], [6.505, 5.74, 1.419], [4.687, 0.9, 2.141], [1.567, 2.591, 6.172], [2.906, 6.988, 0.529], [9.911, 8.087, 9.264]], "Sc": [[6.021, 4.003, 0.559], [5.948, 2.853, 6.376], [6.129, 7.489, 7.749], [3.657, 8.614, 7.016], [8.431, 1.518, 8.628]], "Y": [[8.366, 6.271, 2.367], [3.203, 1.049, 6.21], [10.194, 6.083, 8.224], [10.814, 0.399, 6.667], [3.07, 9.407, 0.962], [10.62, 0.608, 0.659], [5.771, 2.488, 3.389], [0.736, 6.09, 0.433], [6.029, 7.369, 0.069], [9.403, 3.83, 5.634], [1.032, 3.153, 8.263]]}}, "run_times": ["melt and quench on the learned potential PET-MAD-S 1.6 (with VASP's single points, to correct its pressure), 6 runs (100 atoms): 7,081 to 7,346 s each on 4 vCPUs (AMD EPYC).", "r²SCAN+rVV10 relaxation in VASP, 6 runs (100 atoms): 462 to 2,077 s each on 16 vCPUs (AMD EPYC).", "r²SCAN response to a field in VASP, 4 runs (100 atoms): 1,156 to 3,477 s each on 16 vCPUs (AMD EPYC, Intel Xeon).", "r²SCAN+rVV10 force constants in VASP, 4 runs (100 atoms): 591 to 1,553 s each on 16 vCPUs (AMD EPYC, Intel Xeon).", "r²SCAN+rVV10 elastic constants in VASP, 5 runs (100 atoms): 887 to 1,405 s each on 16 vCPUs (AMD EPYC, Intel Xeon).", "HSE06 levels in VASP, 4 runs (100 atoms): 141 to 358 s each on 16 vCPUs (AMD EPYC, Intel Xeon).", "r²SCAN optical spectrum in VASP, 4 runs (100 atoms): 916 to 1,004 s each on 16 vCPUs (AMD EPYC).", "r²SCAN+rVV10 elastic constants in VASP, with no result: 785 s on 16 vCPUs (Intel Xeon)."]}